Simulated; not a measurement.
{"formula": "Cu3SbSe3", "space_group": "Pnma", "property": "point defect", "of": {"defect": "Co on Cu's site", "site": ["Cu", "4c", 0.209, 0.25, 0.0532]}, "method": {"name": "HSE06 supercell at one k-point, with the atoms held where r²SCAN left them after a search in PBEsol, and corrected for its size", "program": "VASP 6.6.1, with our DFT code for the band gap and the permittivities, and pydefect 0.10.1 for the correction", "known_error": "Twelve levels of V to Ni in five semiconductors, none an oxide or halide, lay 0.2 eV too near the valence band on average and up to 0.75."}, "notes": ["Where Co has a partly filled d or f shell, its levels are less sure, since its structures and spins come from semilocal functionals, and a hybrid too can misplace such a shell.", "Only the nearest neighbours are listed, so longer bonds may be left out.", "The remaining notes are on the crystal's structure and ground state.", "r²SCAN puts Cu's and Ag's filled d levels too high, so such a compound's gap is typically 0.6 to 1.1 eV too narrow, and can close."], "structure": {"cell": {"a": 8.017, "b": 10.604, "c": 6.829}, "sites": [["Cu", "4c", 0.209, 0.25, 0.0532], ["Cu", "8d", 0.1034, 0.0508, 0.2269], ["Sb", "4c", 0.2472, 0.25, 0.6165], ["Se", "4c", 0.0089, 0.25, 0.3555], ["Se", "8d", 0.1576, 0.0598, 0.8449]], "relaxed_in": "r²SCAN", "starting_structure": "a measured one from the Crystallography Open Database"}, "values": {"host_band_gap_eV": 1.32, "stable_charges": [0], "transition_levels": []}, "ground_state": {"method": "r²SCAN", "program": "our DFT code", "energy_above_hull_meV_per_atom": 31, "magnetic_order": "none"}, "notes_on_the_results": {"notes": ["Charges from +4 to −2 were calculated, in a supercell of 56 atoms whose images lie 10.5 Å apart. There, at one mean-value k-point, away from Γ, VASP relaxed 40 defect structures with PBEsol, and then, with r²SCAN, the best at each charge that the defect held. A relaxation stops, often at its first step in the second functional, once it is predicted to gain under 4 meV more in the first or 8 meV in the second, and that gain is counted. One that runs out of steps may have up to 50 meV left. The size correction (after Kumagai and Oba) uses a static permittivity of 12.2 to 18.9 by axis. Of two sites it is on the one that is lowest at a charge of +2, by 0.02 eV in PBEsol. Its other charges were started only there, and on another site its levels may differ.", "VASP then ran HSE06 on five of the defect's structures and on the perfect cell, with the atoms held. Those are the states that were stable in r²SCAN or might become so, with any other spin that lay lowest in PBEsol but that neither of the two could hold, and the hybrid hasn't tested any other charge. The valence-band top is the perfect cell's highest level, moved by r²SCAN's step from its k-point to the true top, and the gap of 1.3 eV is HSE06's by our DFT code. These values leave out spin–orbit coupling, which narrows the ground state's gap by 0.03 eV.", "The defect is neutral at every Fermi level, with no level found in the gap. No positive state was found to be stable in the gap. No negative state was found to be stable in the gap (though the crossing (0/−1) lies only 0.10 eV inside the conduction band).", "Counting from the valence-band top, the study from r²SCAN's energies, in the same gap, has (0/−1) at 1.05 eV; (−1/−2) at 1.23 eV.", "At a charge of 0, with two unpaired electrons and 90% of the atoms' spin on one Co, it has 3 Se at 2.41 to 2.63 Å, 2 Sb at 2.57 to 2.69 Å and 2 Cu at 2.62 to 2.67 Å, where Cu had 4 Se at 2.48 to 2.61 Å, 2 Cu at 2.57 Å and 1 Sb at 3.00 Å (of which 1 Se is now 3.58 Å away), and lies 1.2 Å off the site.", "In HSE06 some of the charge is in a band at a charge of +4 and +2, so those are left out."]}, "run_times": {"this_property": ["Our DFT code, HSE06 single point with band energies (28 atoms, 36 k-points, bands at 4 k-points): 9.9 min on 32 vCPUs (AMD EPYC).", "Our DFT code, r²SCAN single point with band energies (28 atoms, 54 k-points, bands at 4 k-points): 16 s on 16 vCPUs (AMD EPYC).", "Our DFT code, r²SCAN DFPT Γ-point phonons, permittivity and Born charges with their ground state (28 atoms, 54 k-points, further k-points of its own for the field's response): 7.7 min on 16 vCPUs (AMD EPYC).", "pydefect, finite-size charge corrections, 44 runs: 2 to 4 s each on 4 vCPUs (Intel Xeon), summing to 1.8 min.", "Its runs, timed or not, include those on the perfect crystal, and the semilocal search for the defect's structures."]}}